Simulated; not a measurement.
{"formula": "NiInTaSe3", "space_group": "P2_1/m", "property": "plasma frequency and Fermi velocity", "method": {"name": "r²SCAN", "program": "The DFT code and BoltzTraP2 26.3.1", "known_error": "In our tests on 28 metals, its plasma frequencies missed the measured ones by 13% in the median and were mostly too high, most of all in the magnets Fe and FeSn, at 1.7 and 2.6 times the measured."}, "notes": ["BoltzTraP2 interpolated the bands from 4318 irreducible k-points. The sums over the Fermi surface are at 300 K, without spin–orbit coupling. The plasma frequency is Drude's, unscreened. All electrons are taken to have one mean free path λ, which isn't calculated. Correlations that make electrons heavier are left out."], "caution": "Some of these results are doubtful; see the notes after them.", "structure": {"cell": {"a": 8.233, "b": 3.597, "c": 9.888, "beta": 111.49}, "sites": [["Ni", "2e", 0.0248, 0.25, 0.1117], ["In", "2e", 0.4654, 0.25, 0.7939], ["Ta", "2e", 0.9649, 0.25, 0.6844], ["Se", "2e", 0.1765, 0.25, 0.942], ["Se", "2e", 0.2649, 0.25, 0.3334], ["Se", "2e", 0.8344, 0.25, 0.3858]], "relaxed_in": "r²SCAN", "starting_structure": "a calculated one from the Alexandria database"}, "values": {"plasma_frequency_eV": 0.7, "rms_fermi_velocity_1e5_m_per_s": 2.14, "resistivity_times_mean_free_path_1e-16_ohm_m2": 236, "lowest_plasma_frequency_eV": 0.36, "highest_plasma_frequency_eV": 1.06, "resistivity_times_mean_free_path_along_best_axis_1e-16_ohm_m2": 108, "resistivity_times_mean_free_path_along_worst_axis_1e-16_ohm_m2": 684}, "ground_state": {"method": "r²SCAN", "program": "dft", "energy_above_hull_meV_per_atom": 87, "magnetic_order": "none"}, "notes_on_the_results": {"notes": ["The plasma frequency is 1.06 eV along b, 0.43 at 3° from c and 0.36 at 3° from the normal to the bc plane, with a root mean square of 0.70. On their own k-mesh, these sums have 0.092 states per eV and atom at the Fermi level.", "The resistivity times λ is 108 × 10⁻¹⁶ Ω m² along b, 497 at 13° from c and 684 at 13° from the normal to the bc plane, with a harmonic mean of 236.", "In this method it has few carriers, whose number rests on a slight overlap of the bands, so these figures are only rough.", "The remaining notes are on the crystal's structure and ground state.", "The ground state's bands, in r²SCAN, touch or overlap only slightly, and that functional can close a real gap."]}, "run_times": {"this_property": ["r²SCAN single point with band energies, 11 runs (12 atoms, 168 k-points): from 12 s (bands at 78 k-points) to 84 s (bands at 1,439 k-points) on 16 vCPUs (AMD EPYC), summing to 6.9 min.", "BoltzTraP2, band interpolation and Boltzmann transport, 4 runs (12 atoms, 4 bands): from 2 s (78 irreducible k-points) to 13 s (1,534 irreducible k-points) on 4 vCPUs (Intel Xeon), summing to 23 s.", "BoltzTraP2, band interpolation and Boltzmann transport (12 atoms, 4 bands, 4,318 irreducible k-points): 48 s on 32 vCPUs (AMD EPYC).", "Together these used 2.3 vCPU-hours."]}}